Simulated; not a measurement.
{"formula": "NbMoS4", "space_group": "P-6m2", "property": "plasma frequency and Fermi velocity", "method": {"name": "r²SCAN+rVV10", "program": "The DFT code and BoltzTraP2 26.3.1", "known_error": "In our tests on 28 metals, its plasma frequencies missed the measured ones by 13% in the median and were mostly too high, most of all in the magnets Fe and FeSn, at 1.7 and 2.6 times the measured."}, "notes": ["BoltzTraP2 interpolated the bands from 599 irreducible k-points. The sums over the Fermi surface are at 300 K, without spin–orbit coupling, averaged over magnetic domains. The plasma frequency is Drude's, unscreened. All electrons are taken to have one mean free path λ, which isn't calculated. Correlations that make electrons heavier are left out.", "These are the figures of the magnetic order that is given, and can change much with that order.", "The remaining notes are on the crystal's structure and ground state.", "r²SCAN+rVV10 can give a metal moments that are too large, or that the real one lacks, and can choose the wrong order."], "caution": "Some of these results are doubtful; see the notes after them.", "values": {"plasma_frequency_eV": 0.82, "rms_fermi_velocity_1e5_m_per_s": 1.73, "resistivity_times_mean_free_path_1e-16_ohm_m2": 159, "lowest_plasma_frequency_eV": 0.8, "highest_plasma_frequency_eV": 0.86, "resistivity_times_mean_free_path_along_best_axis_1e-16_ohm_m2": 141, "resistivity_times_mean_free_path_along_worst_axis_1e-16_ohm_m2": 214}, "structure": {"cell": {"a": 3.26, "c": 12.185}, "sites": [["Nb", "1a", 0, 0, 0], ["Mo", "1b", 0, 0, 0.5], ["S", "2h", "1/3", "2/3", 0.13], ["S", "2i", "2/3", "1/3", 0.3748]], "relaxed_in": "r²SCAN+rVV10", "starting_structure": "a calculated one from the Open Quantum Materials Database"}, "ground_state": {"method": "r²SCAN+rVV10", "program": "dft", "energy_above_hull_meV_per_atom": 20, "magnetic_order": "antiferromagnetic"}, "notes_on_the_results": {"notes": ["The plasma frequency is 0.80 eV in the ab plane and 0.86 along c, with a root mean square of 0.82. On their own k-mesh, these sums have 0.16 states per eV and atom at the Fermi level.", "The resistivity times λ is 141 × 10⁻¹⁶ Ω m² in the ab plane and 214 along c, with a harmonic mean of 159.", "In this method it has few carriers, whose number rests on a slight overlap of the bands, so these figures are only rough.", "The remaining notes are on the crystal's structure and ground state.", "Another structure of this formula, one from the Materials Project in space group Pm, lies 7 meV per atom below the crystal.", "In its magnetic order, a distortion shifts atoms by up to 0.01 Å, which is averaged out in the structure that is given.", "The ground state's bands, in r²SCAN+rVV10, touch or overlap only slightly, and that functional can close a real gap."]}, "run_times": {"this_property": ["r²SCAN+rVV10 single point with band energies, 8 runs (24 atoms, 256 k-points, spin-polarised): from 93 s (bands at 44 k-points) to 8.0 min (bands at 320 k-points) on 16 vCPUs (Intel Xeon), summing to 36 min.", "BoltzTraP2, band interpolation and Boltzmann transport, 4 runs (24 atoms): from 4 s (12 bands, 44 irreducible k-points) to 7 s (10 bands, 599 irreducible k-points) on 4 vCPUs (AMD EPYC), summing to 22 s.", "Together these used 9.6 vCPU-hours."]}}